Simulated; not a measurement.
{"formula": "KNpTiO5", "space_group": "C2/c", "property": "band gap", "method": {"name": "HSE06, without phonons or spin–orbit coupling", "program": "dft", "known_error": "We have no test on such magnets, and in our tests on four magnetic dioxides of actinides HSE06 missed the measured gap by 0.3 eV on average."}, "notes": ["Spin–orbit coupling, which is left out, splits a partly filled f shell, and may change this gap markedly.", "The remaining notes are on the crystal's structure and ground state.", "A partly filled 5f shell has several states in r²SCAN, and a calculation can end in one that is up to 0.1 eV per atom above the lowest, with another gap and another ranking of the magnetic orders.", "The ground state's moments on neptunium are the spins alone, without the orbital moments that spin–orbit coupling brings. The real moments on neptunium, and their order, may be quite different, or they may vanish.", "r²SCAN puts the filled 5f levels of neptunium too high and the empty ones too low, so the real gap may be much wider than r²SCAN's, as it was by 1.5 to 2 eV in our tests of three dioxides.", "r²SCAN can choose the wrong magnetic order, or give one to a crystal that really has none."], "caution": "The crystal's structure or ground state is in some doubt; see the notes after the results.", "structure": {"cell": {"a": 7.463, "b": 9.729, "c": 7.929, "beta": 115.11}, "sites": [["K", "4e", 0, 0.3348, 0.25], ["Np", "4a", 0, 0, 0], ["Ti", "4e", 0, 0.6895, 0.25], ["O", "4e", 0, 0.0643, 0.25], ["O", "8f", 0.0911, 0.2, 0.6123], ["O", "8f", 0.1923, 0.4232, 0.9005]], "relaxed_in": "r²SCAN", "starting_structure": "a calculated one from the Alexandria database"}, "values": {"band_gap_eV": 2.73, "gap_type": "direct", "valence_top_at": "Γ", "conduction_bottom_at": "Γ", "least_direct_gap_eV": 2.73, "band_gap_with_spin_orbit_eV": null}, "ground_state": {"method": "r²SCAN", "program": "dft", "energy_above_hull_meV_per_atom": 67, "band_gap_eV": 0.78, "band_gap_with_spin_orbit_eV": 0.61, "magnetic_order": "ferromagnetic", "kind_of_order_is_decided_in_this_method": false}, "notes_on_the_results": {"notes": ["Both edges belong to the majority spin.", "HSE06 with spin–orbit coupling isn't set up here for magnets. The change that the coupling makes in r²SCAN would leave a gap of 2.56 eV, but what it does to this partly filled shell there needn't hold in HSE06.", "The remaining notes are on the crystal's structure and ground state.", "The magnetic order is undecided, since the lowest states are too close to rank with confidence.", "The gap depends on the order: in r²SCAN and on the same k-points, another state, with opposed spins and no net moment, has a gap that is 0.11 eV wider."]}, "run_times": {"this_property": ["HSE06 single point with band energies (16 atoms, 30 k-points, bands at 5 k-points, spin-polarised): 6.5 min on 16 vCPUs (Intel Xeon).", "PBEsol+U single point, 2 runs (16 atoms, 12 k-points, spin-polarised): 17 to 47 s each on 4 vCPUs (Intel Xeon).", "PBEsol+U search for the lowest filling of the orbitals (16 atoms, 12 k-points, spin-polarised, light settings): 83 s on 4 vCPUs (Intel Xeon).", "HSE06 single point with band energies, with its SCF unconverged, 2 runs (16 atoms, 30 k-points, bands at 5 k-points, spin-polarised): 97 s to 3.1 min each on 16 vCPUs.", "Together these used 3.2 vCPU-hours."]}}